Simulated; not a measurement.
{"formula": "YNi4B", "space_group": "P6/mmm", "property": "optical response and colour of a metal", "method": {"name": "r²SCAN", "program": "dft", "known_error": "In our tests on 21 metals, its reflectance near 633 nm missed the measured one by 4 percentage points in the median, but by 19 to 28 in copper, TiN and AuAl₂, and in an earlier test by 38 in VN."}, "notes": ["The spectrum is that of independent particles, without local fields or spin–orbit coupling. The free electrons' damping isn't calculated, but taken as 0.1 eV. The transitions between bands are smeared by 0.1 eV, and their lifetimes, which would smooth peaks and dips, are left out.", "A reflectance is a flat surface's at normal incidence, and the colour is that of its mirror reflection in daylight. They and ε are means over polarisations. The film is free-standing and has that mean ε, and the sunlight is AM1.5G. The sphere is far smaller than the wavelength, and a value for a range is a mean over photon energy.", "The lowest plasmon is taken as the first energy at which ε₁ rises through zero with an ε₂ under 2, or under 5 if that zero is sharp. The strongest peak of energy loss can lie far higher. Over 8 eV ε₁ often grazes zero, so the plasmon can be many eV wide, and another zero could have counted. Its energy hasn't been tested against measurement."], "structure": {"cell": {"a": 4.946, "c": 6.882}, "sites": [["Y", "1a", 0, 0, 0], ["Y", "1b", 0, 0, 0.5], ["Ni", "2c", "1/3", "2/3", 0], ["Ni", "6i", 0.5, 0, 0.2918], ["B", "2d", "1/3", "2/3", 0.5]], "relaxed_in": "r²SCAN", "starting_structure": "a calculated one from the Materials Project"}, "values": {"unscreened_plasma_energy_of_free_electrons_eV": 3.65, "least_unscreened_plasma_energy_over_polarisations_eV": 2.85, "polarisation_of_plasmon_and_onset": "along c", "lowest_plasmon_eV": 12.03, "interband_onset_eV": null, "reflectance_percent": {"450 nm": 58, "550 nm": 62, "633 nm": 63, "650 nm": 63}, "permittivity_at_633_nm": {"ε1": -6.8, "ε2": 26}, "interband_ε2": {"0.5 eV": 75, "0.75 eV": 65, "1 eV": 44, "1.25 eV": 32, "1.5 eV": 29, "2 eV": 25, "3 eV": 11, "5 eV": 6.5}, "plasmonic_quality_−ε1/ε2_at_633_nm": 0.26, "colour_CIELAB": {"L*": 83, "a*": 0, "b*": 4, "C*": 4}, "sunlight_absorbed_by_an_opaque_piece_percent": 37, "daylight_through_a_10_nm_film_percent": 21, "width_of_hyperbolic_range_eV": 0.0, "absorption_of_a_small_sphere_in_water_um2_per_um3": {"400 to 700 nm": 17, "700 to 1350 nm": 4.5}, "mean_interband_ε2_from_800_to_2500_nm": 46}, "ground_state": {"method": "r²SCAN", "program": "dft", "energy_above_hull_meV_per_atom": 0, "magnetic_order": "none"}, "notes_on_the_results": {"notes": ["The free electrons' plasma energy is 3.65 eV (2.9 across c and 4.9 along c). The plasmon is given for light polarised along c, where the crystal conducts best. That polarisation's ε₁ first rises through zero at 4.57 eV, but with an ε₂ of 6.3 that is too damped to count as a plasmon. The lowest zero that is sharp, or has little loss, is the plasmon at 12.03 eV.", "For light polarised along c, the ε₂ of the transitions between bands is already over 1 at 0.3 eV, the lowest energy that is looked at, so no onset is given. A clear window, in which it stays under 1 just above the plasmon, is looked for only where the plasmon lies under 5 eV.", "At 633 nm, depending on the polarisation, it reflects 61% across c and 68% along c, a contrast of 7 points.", "The absorption of a small sphere of it in water has no strong, clear peak between 0.5 and 5 eV, but rises to 78 μm² per μm³ by 5 eV. The sphere's plasmon needs ε₁ near −3.5 and a small ε₂.", "From 0.36 eV to 0.80 eV, ε₁ is negative for one polarisation and positive for another, and that is the widest of several such stretches. But to count as hyperbolic it has to be larger in size than ε₂ in both, and no such range is 0.05 eV wide. Within that stretch it comes nearest at 0.60 eV, where ε is 11 + 69i across c and −51 + 74i along c."]}, "run_times": {"this_property": ["r²SCAN single point with independent-particle optics (12 atoms, 567 k-points, 98 empty bands): 66 min on 4 vCPUs (Intel Xeon)."]}}